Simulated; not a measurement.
{"molecule": "NFBr", "what": "The cross section and rate for the ionisation of bromofluoronitrogen by electrons, with its polarisability, in the gas", "formula": "BrFN", "about": "Each species is calculated as one molecule in vacuum, in its lowest form found. Molecules are chosen to fill series, and some have never been made.", "series": ["The ions of MFBr, in the gas", "The ions of NBrX, in the gas", "The ions of NFX, in the gas", "The ions of NFₙBr, in the gas", "The ions of NF₂₋ₙBrₙ, in the gas", "The ions of NFBrₙ, in the gas"], "method": {"structure": "The lowest form found of the neutral, a doublet, from starts that the learned potential OrbMol-v2 proposed. It was relaxed in ωB97X-D3(BJ), in PySCF.", "cross_section": "The binary-encounter-Bethe (BEB) model of Kim and Rudd (Phys. Rev. A 50, 3954), a formula with no fitted constant, on the binding and kinetic energies of Hartree–Fock orbitals from PySCF 2.15.1. Those are in def2-TZVP. The level with the largest share (64%) of the orbital that ωB97X-D3(BJ)'s ion lacks is moved to ωB97M-V's vertical ionisation energy, as is any that lies above that, and the others keep Hartree–Fock's energies, which are often too deep. The rates depend strongly on those levels, so they're rougher than the peak. It's the total over all the ions that a collision gives, but leaves out excitation followed by autoionisation. Orbitals of like energies are listed together. Atoms beyond Ne have that basis uncontracted, and SBKJC core potentials, after Huo and Kim (Chem. Phys. Lett. 319, 576). Ionisation from those cores is left out.", "on_G₀W₀'s_levels": "The same sum, on ωB97X-D3(BJ)'s orbitals in that basis, with their binding energies from PySCF's G₀W₀ (density-fitted, by analytic continuation), and with no level moved. Each estimates a band of the photoelectron spectrum, without spin–orbit coupling, though beyond about 20 eV a real band often breaks up into satellites. Levels that DFT puts deeper than 40 eV only keep DFT's energies, and are marked so. A level's make-up is Löwdin's, in the free atoms' orbitals. Each spin has levels of its own, which only roughly stand for the ion's multiplets.", "dipole_and_polarisability": "ωB97M-V without its VV10 term, in PySCF, with all electrons in x2c-TZVPPall and diffuse functions. The polarisability is the electronic part alone, from the dipole in small static fields."}, "checks_against_measurements": ["On 13 measured peak cross sections of main-group molecules (etchants, CO2 and halides of Si, Ga, Ge and Sn), BEB on Hartree–Fock's levels is off by a mean of 1.54 Å² (20.6%), and it misses the limits that were set beforehand (20% in values, 50% in their differences, and 85% of those with the right sign). Its mean signed error is -9.8%, and its largest is 3.71 Å². Its differences between related molecules are 38% off, and 10 of the 11 that are clearly not zero have the right sign. On those 13, BEB on G₀W₀'s levels is off by 22.7%, and misses the limits too. On 7 more (alcohols, oxides of nitrogen and C2H2), which are too few to judge, the two are off by 12.5% and 20.6%, or 16.1% and 19.5% with a rough value for SiMe4.", "The rates, and the cross sections away from the peak, aren't checked.", "On 240 measured photoelectron bands up to 20 eV, of 50 small closed-shell molecules with no metal (matched in order), G₀W₀ is off by a mean of 0.24 eV (1.6%) and at most 1.0 eV, which passes the limit of 3% that was set beforehand. On 58 measured first bands of closed shells, many with heavy atoms, G₀W₀ is off by a mean of 0.15 eV (1.3%) and at most 0.5 eV, which passes the limit of 3% that was set beforehand. Radicals' aren't checked.", "On 16 measured polarisabilities (of hydrides, halides, three metallocenes and OsO4), ωB97M-V is off by a mean of 0.31 Å³ (3.6%), which passes the limit of 6% that was set beforehand, as do its trends. It had no case like this one, so this counts as unchecked."], "vertical_ionisation_energy_eV": {"ωB97M-V": 10.66, "PBE0-D3(BJ)": 10.75, "r²SCAN-D4": 10.57, "B2GP-PLYP-D3(BJ)": 10.55, "CCSD(T)": 10.42}, "Hartree–Fock_orbitals_[binding_eV,kinetic_eV,electrons]": [[11.8, 28.4, 1, "moved to the ionisation energy"], [12.1, 26.3, 1], [12.2, 22.6, 1], [12.6, 20.1, 1], [13.4, 45.2, 1], [14.3, 55.4, 1], [15.9, 66.1, 1], [19.0, 59.9, 1], [19.1, 80.4, 1], [19.5, 65.3, 1], [20.4, 74.8, 2], [21.5, 70.9, 1], [25.8, 56.9, 1], [27.1, 40.2, 1], [31.3, 32.6, 1], [33.0, 54.1, 1], [45.8, 97.8, 2], [428.6, 602.5, 2], [717.4, 1013.4, 2]], "BEB_cross_section_Å²": {"12 eV": 0.0818, "15 eV": 0.705, "20 eV": 1.86, "30 eV": 3.72, "50 eV": 5.43, "70 eV": 5.93, "100 eV": 5.93, "200 eV": 4.92, "500 eV": 3.0, "1000 eV": 1.85}, "its_peak": {"eV": 84, "Å²": 5.99}, "BEB_rate_coefficient_for_Maxwellian_electrons_m³_per_s": {"kT = 2 eV": {"value": 9.5e-17, "with_the_methods'_highest_and_lowest_ionisation_energies": [9.2e-17, 1e-16]}, "kT = 3 eV": {"value": 9.1e-16, "with_the_methods'_highest_and_lowest_ionisation_energies": [9e-16, 9.5e-16]}, "kT = 5 eV": {"value": 6.6e-15, "with_the_methods'_highest_and_lowest_ionisation_energies": [6.6e-15, 6.8e-15]}, "kT = 10 eV": {"value": 3.7e-14, "with_the_methods'_highest_and_lowest_ionisation_energies": [3.7e-14, 3.8e-14]}}, "on_G₀W₀'s_levels": {"G₀W₀_levels_[binding_eV,kinetic_eV,electrons,make-up]": [[10.8, 45.2, 1, "53% Br 4p, 38% N 2p"], [11.7, 30.4, 1, "78% Br 4p"], [11.9, 25.8, 1, "89% Br 4p"], [12.2, 25.1, 1, "86% Br 4p"], [12.6, 52.3, 1, "39% Br 4p, 27% N 2p"], [13.0, 59.1, 1, "33% N 2p, 30% F 2p"], [13.4, 48.8, 1, "45% Br 4p, 30% N 2p"], [16.9, 75.5, 1, "82% F 2p"], [17.6, 71.9, 2, "65% F 2p, 22% N 2p"], [18.0, 59.9, 1, "43% F 2p, 22% N 2p"], [18.1, 70.7, 1, "67% F 2p, 30% N 2p"], [18.4, 61.8, 1, "42% F 2p, 24% N 2p"], [23.1, 60.1, 1, "31% Br 4s, 27% N 2s"], [23.8, 53.9, 1, "42% Br 4s, 24% N 2s"], [27.4, 34.4, 1, "55% Br 4s, 22% N 2s"], [28.1, 42.5, 1, "44% Br 4s, 29% N 2s"], [39.7, 97.0, 2, "74% F 2s"], [396.7, 601.7, 2, "100% N 1s", "DFT's"], [675.7, 1012.9, 2, "100% F 1s", "DFT's"]], "BEB_cross_section_Å²": {"12 eV": 0.0752, "15 eV": 0.792, "20 eV": 2.09, "30 eV": 4.15, "50 eV": 6.05, "70 eV": 6.59, "100 eV": 6.59, "200 eV": 5.45, "500 eV": 3.32, "1000 eV": 2.04}, "its_peak": {"eV": 83, "Å²": 6.65}, "BEB_rate_coefficient_for_Maxwellian_electrons_m³_per_s": {"kT = 2 eV": 1e-16, "kT = 3 eV": 1e-15, "kT = 5 eV": 7.4e-15, "kT = 10 eV": 4.1e-14}, "agreement": "Its first level, at 10.76 eV, is 1% above ωB97M-V's vertical ionisation energy without its spin–orbit shift. Its peak is 11% above that on Hartree–Fock's levels, and its rate at kT = 3 eV is 10% above theirs."}, "in_ωB97M-V": {"dipole_moment_D": 0.98, "mean_polarisability_Å³": 5.14}, "atoms_in_ωB97X-D3(BJ)_Å": "N 0.000 0.000 0.000; F -0.458 -0.155 1.264; Br 1.547 -1.007 -0.139", "run_times": ["ωB97X-D3(BJ) relaxations of a neutral species, with its vibrations, and its single points in four functionals and with spin–orbit coupling, and its ions at that structure, its Hartree–Fock orbitals and its dipole in small fields, in PySCF (3 atoms): 202 s on 4 vCPUs (AMD EPYC).", "ωB97X-D3(BJ) single points of a neutral and its cation, with the neutral's Hartree–Fock orbitals and G0W0 levels, in PySCF (3 atoms): 26 s on 4 vCPUs (AMD EPYC)."]}